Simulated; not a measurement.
{"formula": "CaSb2O6", "space_group": "P-31m", "property": "Bader charges", "method": {"name": "r²SCAN, with Bader's analysis of the density", "program": "our DFT code", "known_error": "In our tests on over 100 crystals, our DFT code's and VASP's mean charges of an element differed by 0.01 e in the median, and by about 0.3 e at most, in perchlorates, where our DFT code's match a calculation with all the electrons."}, "notes": ["A Bader charge is not an oxidation state: in a salt it's usually smaller, and in an alloy it also counts how the atoms share the space.", "Our own script averages the atoms' charges, and gives any maximum of the density on a bond between two like atoms of a non-metal or metalloid to those atoms.", "The values leave out spin–orbit coupling.", "The remaining notes are on the crystal's structure and ground state.", "The gap in r²SCAN is typically 20 to 30% too narrow, by our tests."], "values": {"mean_charges_e": {"Ca": 1.69, "Sb": 3.05, "O": -1.3}, "mean_basin_volumes_Å3": {"Ca": 12.5, "Sb": 9.0, "O": 15.0}}, "structure": {"cell": {"a": 5.257, "c": 5.031}, "sites": [["Ca", "1a", 0, 0, 0], ["Sb", "2d", "1/3", "2/3", 0.5], ["O", "6k", 0.3682, 0, 0.2832]], "relaxed_in": "r²SCAN", "starting_structure": "a measured one from the Crystallography Open Database"}, "ground_state": {"method": "r²SCAN", "program": "our DFT code", "energy_above_hull_meV_per_atom": 0, "magnetic_order": "none"}, "run_times": {"this_property": ["Our DFT code, r²SCAN single point with Bader charges (9 atoms, 392 k-points): 8 s on 4 vCPUs (AMD EPYC)."]}}